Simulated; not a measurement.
{"formula": "V2AuAl", "space_group": "I4/mmm", "property": "phonon-limited electrical resistivity", "method": {"name": "An attempt at harmonic phonons and their coupling to the electrons by linear response in r²SCAN, without spin–orbit coupling, and then at the Boltzmann equation, whose result our own script scales to the converged plasma energy", "program": "dft", "known_error": "In our tests it gave 0.35 to 1.6 times the measured resistivities of 37 compounds, and typically 0.85 times."}, "notes": ["Spin fluctuations are left out, and if they are strong here they would add to the resistivity. Spin–orbit coupling is left out, which may matter with Au.", "The remaining notes are on the crystal's structure and ground state.", "r²SCAN can give a metal moments that are too large, or that the real one lacks, and can choose the wrong order.", "r²SCAN's large moments on V made several metals' volumes over 5% too large in our tests."], "caution": "Some of these results are doubtful; see the notes after them.", "structure": {"cell": {"a": 3.728, "c": 8.557}, "sites": [["V", "4d", 0, 0.5, 0.25], ["Au", "2a", 0, 0, 0], ["Al", "2b", 0, 0, 0.5]], "relaxed_in": "r²SCAN", "starting_structure": "a calculated one from the Alexandria database"}, "values": {"resistivity_300K_microohm_cm": null}, "ground_state": {"method": "r²SCAN", "program": "dft", "energy_above_hull_meV_per_atom": 0, "magnetic_order": "antiferromagnetic"}, "notes_on_the_results": {"notes": ["No value is given. The ground state has moments, which a run in PBEsol didn't keep, and this calculation is of the crystal without them.", "The run's numbers follow all the same. They may be far off.", "The DFT code relaxed the crystal again in r²SCAN, where its volume is 3.5% smaller. Linear response gave its harmonic phonons and their coupling to the electrons, on a mesh that stands for a supercell 11 Å wide. The electrons' smearing of 0.4 eV, with which the phonons were calculated, can hide a weak charge-density wave. For the sums over the Fermi surface, the phonons and their coupling were interpolated onto a much denser mesh.", "By the Boltzmann equation, phonons give a perfect crystal 15.7 μΩ cm at 300 K, as the inverse of its mean conductivity. It is 14.3 in the plane of a and b, and 19.5 along c.", "Carriers, in r²SCAN: a plasma energy of 4.73 eV, 0.56 states per eV per atom at the Fermi level, and a root mean square speed of 0.47 × 10⁶ m/s. The plasma energy is a root mean square over directions. It is 5.01 in the plane of a and b, and 4.10 along c.", "Scattering: λ = 0.29, and λ_tr = 0.32 with each collision counted by how much it turns the current. Half of λ_tr comes from phonons under 26.9 meV. The lifetime, by Drude's formula, is 14.0 fs.", "In μΩ cm, the resistivity is 1207 λ_tr over the square of the plasma energy in eV, times 0.92 for how fully 300 K excites the phonons, and times 0.99 for the rest: the current favours the states that scatter least, and the bands change within kT of the Fermi level. With only the temperature and the phonons' excitation changed, as in Ziman's formula, it rises by 0.390% per K at 300 K, and falls to 1.66 μΩ cm at 77 K, where that formula errs high. Half of the resistivity at 77 K comes from phonons under 18.3 meV.", "The mean free path, weighted by the current, is 7.61 nm. A square wire 8 nm wide along a, the best of three directions at right angles, would have 26.0 μΩ cm, if its walls scatter every electron diffusely. Wires in other directions may differ: in our two tests on cubic metals, they gave up to 7% more in NiAl, and about twice as much in ReO₃.", "By Drude's formula, the resistivity is scaled from the plasma energy on the Fermi surface's mesh to the converged one. The mean free path isn't scaled, and its change with the mesh isn't given. With an eighth of the points on the mesh for the Fermi surface, the resistivity comes out within 1%, and the wire's differs by under 1%. The full mesh's density of states is within 3% of the converged one. The phonons' own mesh wasn't refined. The phonons were calculated directly at none of the wavevectors that would double the primitive cell, so an instability there could be missed.", "The remaining notes are on the crystal's structure and ground state.", "The crystal's relaxation began in space group Immm with 4 atoms in the primitive cell, and ended within 0.03 Å of the higher symmetry of space group I4/mmm."]}, "run_times": {"this_property": ["r²SCAN single point (4 atoms, 147 k-points): 5 s on 4 vCPUs (Intel Xeon).", "r²SCAN relaxation (4 atoms, 600 k-points, 5 steps): 11 s on 4 vCPUs (Intel Xeon).", "r²SCAN relaxation (4 atoms, 3,888 k-points, 4 steps): 9 s on 16 vCPUs (Intel Xeon).", "r²SCAN DFPT electron–phonon coupling with its ground state, Boltzmann resistivity and Eliashberg equations (4 atoms, 9×9×9 k-mesh, 3×3×3 q-mesh, 22×22×22 fine k- and q-mesh): 8.2 min on 16 vCPUs (AMD EPYC).", "Together these used 2.2 vCPU-hours."]}}